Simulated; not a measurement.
{"series": "added Cl, on bare GaAs(110)", "what_changes": "the coverage", "about": "These values are gathered from the members' own records, and the series may have further members that aren't given here. A pair of members is compared in the methods that have both. The methods disagree on it if two put it in opposite orders, each by more than any stated margin, and it's otherwise too close to tell if one is within that margin. Signs are counted likewise. A percentage is null where the mean size is within the margin. Agreement between methods doesn't show that they're right.", "quantities": [{"quantity": "the mean energy of 1/2 Cl₂(g) → Cl(surface), in eV", "methods_and_checks": ["r²SCAN+rVV10, on the lowest structures that a search on learned potentials and DFT's relaxations found. A mean or a change counts from the starting surface. RPBE, rev-vdW-DF2 and HSE06 are single points on the r²SCAN+rVV10 structures and lattice, and of those only rev-vdW-DF2 has dispersion. The cell keeps the untreated lattice, so a modified layer can be strained. Energies have no zero-point, thermal or spin–orbit terms, and none is a barrier. Against measurements, r²SCAN+rVV10 overbound atoms on metals by a mean 12% of their bonds (28% for halogens), where RPBE erred by 5%, and its shifts of levels were off by 38%. Both missed our marks. No binding energy was checked on a semiconductor."], "members": [{"member": "1.5 per nm², or 1/3 for each (1×1) cell of the unreconstructed face", "note": "The added atoms lie on the surface, and break none of its back bonds.", "r²SCAN+rVV10": -1.7, "RPBE": -1.28, "rev-vdW-DF2": -1.55, "HSE06": -1.47}, {"member": "3.0 per nm², or 2/3 for each (1×1) cell of the unreconstructed face", "note": "Back bonds broken in the cell: 4. Added atoms that lie beneath a neighbour: 0. Atoms other than H, N, O, S and halogens that lie over 1.2 Å from the starting places that they best match: 1 As (up to 3.0 Å) and 1 Ga (up to 3.5 Å; 1 lifted by over 1.5 Å, and at most 1.7). New bonds among the surface's own atoms: 2 As–As and 1 As–Ga.", "r²SCAN+rVV10": -2.04, "RPBE": -1.56, "rev-vdW-DF2": -1.86, "HSE06": -1.8}, {"member": "4.4 per nm², or 1 for each (1×1) cell of the unreconstructed face", "note": "Back bonds broken in the cell: 5. Added atoms that lie beneath a neighbour: 0. Atoms other than H, N, O, S and halogens that lie over 1.2 Å from the starting places that they best match: 2 As (up to 3.6 Å) and 1 Ga (up to 3.6 Å; 1 lifted by over 1.5 Å, and at most 1.8). New bonds among the surface's own atoms: 3 As–As and 1 As–Ga.", "r²SCAN+rVV10": -2.0, "RPBE": -1.54, "rev-vdW-DF2": -1.83, "HSE06": -1.76}, {"member": "5.9 per nm², or 4/3 for each (1×1) cell of the unreconstructed face", "note": "Back bonds broken in the cell: 8. Added atoms that lie beneath a neighbour: 0. Atoms other than H, N, O, S and halogens that lie over 1.2 Å from the starting places that they best match: 2 As (up to 3.0 Å) and 2 Ga (up to 3.5 Å; 2 lifted by over 1.5 Å, and at most 1.7). New bonds among the surface's own atoms: 4 As–As and 2 As–Ga.", "r²SCAN+rVV10": -2.01, "RPBE": -1.54, "rev-vdW-DF2": -1.84, "HSE06": -1.77}, {"member": "8.9 per nm², or 2 for each (1×1) cell of the unreconstructed face", "note": "Back bonds broken in the cell: 14. Added atoms that lie beneath a neighbour: 2. Atoms other than H, N, O, S and halogens that lie over 1.2 Å from the starting places that they best match: 4 As (up to 7.3 Å; 4 lifted by over 1.5 Å, and at most 3.4) and 2 Ga (up to 7.0 Å; 2 lifted by over 1.5 Å, and at most 3.5). New bonds among the surface's own atoms: 3 As–Ga and 5 As–As.", "r²SCAN+rVV10": -1.8, "RPBE": -1.42, "rev-vdW-DF2": -1.65, "HSE06": -1.6}, {"member": "11.8 per nm², or 8/3 for each (1×1) cell of the unreconstructed face", "note": "Back bonds broken in the cell: 18. Added atoms that lie beneath a neighbour: 2. Atoms other than H, N, O, S and halogens that lie over 1.2 Å from the starting places that they best match: 5 As (up to 3.4 Å) and 5 Ga (up to 4.5 Å; 5 lifted by over 1.5 Å, and at most 4.0). With so many moved, another matching of the atoms could give far fewer broken and new bonds. New bonds among the surface's own atoms: 7 As–As and 4 As–Ga.", "r²SCAN+rVV10": -1.69, "RPBE": -1.28, "rev-vdW-DF2": -1.55, "HSE06": -1.47}, {"member": "13.3 per nm², or 3 for each (1×1) cell of the unreconstructed face", "note": "Back bonds broken in the cell: 20. Added atoms that lie beneath a neighbour: 9. Atoms other than H, N, O, S and halogens that lie over 1.2 Å from the starting places that they best match: 5 As (up to 3.1 Å) and 6 Ga (up to 5.0 Å; 5 lifted by over 1.5 Å, and at most 4.5). With so many moved, another matching of the atoms could give far fewer broken and new bonds. New bonds among the surface's own atoms: 8 As–As and 3 As–Ga.", "r²SCAN+rVV10": -1.66, "RPBE": -1.26, "rev-vdW-DF2": -1.53, "HSE06": -1.44}, {"member": "17.7 per nm², or 4 for each (1×1) cell of the unreconstructed face", "note": "Back bonds broken in the cell: 21. Added atoms that lie beneath a neighbour: 8. Atoms other than H, N, O, S and halogens that lie over 1.2 Å from the starting places that they best match: 6 As (up to 5.2 Å; 1 lifted by over 1.5 Å, and at most 3.7) and 6 Ga (up to 7.4 Å; 6 lifted by over 1.5 Å, and at most 6.7). With so many moved, another matching of the atoms could give far fewer broken and new bonds. New bonds among the surface's own atoms: 8 As–As and 1 As–Ga.", "r²SCAN+rVV10": -1.51, "RPBE": -1.11, "rev-vdW-DF2": -1.39, "HSE06": -1.28}], "agreement": {"margin": 0.03, "all methods": {"on_each_member's_sign": {"agree": 8, "disagree": 0}, "on_each_pair's_order": {"agree": 22, "disagree": 0, "too_close_to_tell": 6}}, "RPBE against r²SCAN+rVV10": {"on_each_member's_sign": {"agree": 8, "disagree": 0}, "on_each_pair's_order": {"agree": 22, "disagree": 0, "too_close_to_tell": 6}, "mean_difference": 0.427, "mean_absolute_difference_as_percent_of_the_mean_size": 23.7, "mean_absolute_difference_in_changes_between_members_as_percent_of_their_mean_size": 19.1}, "rev-vdW-DF2 against r²SCAN+rVV10": {"on_each_member's_sign": {"agree": 8, "disagree": 0}, "on_each_pair's_order": {"agree": 22, "disagree": 0, "too_close_to_tell": 6}, "mean_difference": 0.151, "mean_absolute_difference_as_percent_of_the_mean_size": 8.4, "mean_absolute_difference_in_changes_between_members_as_percent_of_their_mean_size": 10.9}, "HSE06 against r²SCAN+rVV10": {"on_each_member's_sign": {"agree": 8, "disagree": 0}, "on_each_pair's_order": {"agree": 23, "disagree": 0, "too_close_to_tell": 5}, "mean_difference": 0.227, "mean_absolute_difference_as_percent_of_the_mean_size": 12.6, "mean_absolute_difference_in_changes_between_members_as_percent_of_their_mean_size": 6.8}}}, {"quantity": "the rise of the vacuum level over the slab's inside, in eV", "methods_and_checks": [{"for": ["1.5 per nm², or 1/3 for each (1×1) cell of the unreconstructed face"], "about": "r²SCAN+rVV10, on the lowest structures that a search on learned potentials and DFT's relaxations found. A mean or a change counts from the starting surface. RPBE, rev-vdW-DF2 and HSE06 are single points on the r²SCAN+rVV10 structures and lattice, and of those only rev-vdW-DF2 has dispersion. The cell keeps the untreated lattice, so a modified layer can be strained. Energies have no zero-point, thermal or spin–orbit terms, and none is a barrier. Against measurements, r²SCAN+rVV10 overbound atoms on metals by a mean 12% of their bonds (28% for halogens), where RPBE erred by 5%, and its shifts of levels were off by 38%. Both missed our marks. No binding energy was checked on a semiconductor."}, {"for": ["3.0 per nm², or 2/3 for each (1×1) cell of the unreconstructed face", "4.4 per nm², or 1 for each (1×1) cell of the unreconstructed face", "5.9 per nm², or 4/3 for each (1×1) cell of the unreconstructed face", "8.9 per nm², or 2 for each (1×1) cell of the unreconstructed face", "11.8 per nm², or 8/3 for each (1×1) cell of the unreconstructed face", "13.3 per nm², or 3 for each (1×1) cell of the unreconstructed face", "17.7 per nm², or 4 for each (1×1) cell of the unreconstructed face"], "about": "r²SCAN+rVV10, on the lowest structures that a search on learned potentials and DFT's relaxations found. A mean or a change counts from the starting surface. RPBE, rev-vdW-DF2 and HSE06 are single points on the r²SCAN+rVV10 structures and lattice, and of those only rev-vdW-DF2 has dispersion. The cell keeps the untreated lattice, so a modified layer can be strained. Energies have no zero-point, thermal or spin–orbit terms, and none is a barrier. Against measurements, r²SCAN+rVV10 overbound atoms on metals by a mean 12% of their bonds (28% for halogens), where RPBE erred by 5%, and its shifts of levels were off by 38%. Both missed our marks. No binding energy was checked on a semiconductor. A rebuilt layer's shift of levels depends on the structure that its search ended in, which all the methods share. In 76 such layers a second search moved it by a mean 22% (0.24 eV) in r²SCAN+rVV10, and by up to 2 eV, with a change of sign. It moved 78 plain overlayers' shifts by a mean 4%, and seven of those by 0.05 to 0.5 eV."}], "members": [{"member": "1.5 per nm², or 1/3 for each (1×1) cell of the unreconstructed face", "r²SCAN+rVV10": 0.42, "RPBE": 0.43, "rev-vdW-DF2": 0.42, "HSE06": 0.44}, {"member": "3.0 per nm², or 2/3 for each (1×1) cell of the unreconstructed face", "r²SCAN+rVV10": 0.85, "RPBE": 0.86, "rev-vdW-DF2": 0.84, "HSE06": 0.9}, {"member": "4.4 per nm², or 1 for each (1×1) cell of the unreconstructed face", "r²SCAN+rVV10": 1.07, "RPBE": 1.08, "rev-vdW-DF2": 1.05, "HSE06": 1.13}, {"member": "5.9 per nm², or 4/3 for each (1×1) cell of the unreconstructed face", "r²SCAN+rVV10": 1.33, "RPBE": 1.36, "rev-vdW-DF2": 1.32, "HSE06": 1.42}, {"member": "8.9 per nm², or 2 for each (1×1) cell of the unreconstructed face", "r²SCAN+rVV10": 1.32, "RPBE": 1.35, "rev-vdW-DF2": 1.3, "HSE06": 1.41}, {"member": "11.8 per nm², or 8/3 for each (1×1) cell of the unreconstructed face", "r²SCAN+rVV10": 1.37, "RPBE": 1.41, "rev-vdW-DF2": 1.37, "HSE06": 1.46}, {"member": "13.3 per nm², or 3 for each (1×1) cell of the unreconstructed face", "r²SCAN+rVV10": 1.46, "RPBE": 1.48, "rev-vdW-DF2": 1.44, "HSE06": 1.54}, {"member": "17.7 per nm², or 4 for each (1×1) cell of the unreconstructed face", "r²SCAN+rVV10": 1.66, "RPBE": 1.69, "rev-vdW-DF2": 1.66, "HSE06": 1.75}], "agreement": {"margin": 0.03, "all methods": {"on_each_member's_sign": {"agree": 8, "disagree": 0}, "on_each_pair's_order": {"agree": 27, "disagree": 0, "too_close_to_tell": 1}}, "RPBE against r²SCAN+rVV10": {"on_each_member's_sign": {"agree": 8, "disagree": 0}, "on_each_pair's_order": {"agree": 27, "disagree": 0, "too_close_to_tell": 1}, "mean_difference": 0.0225, "mean_absolute_difference_as_percent_of_the_mean_size": 1.9, "mean_absolute_difference_in_changes_between_members_as_percent_of_their_mean_size": 3.0}, "rev-vdW-DF2 against r²SCAN+rVV10": {"on_each_member's_sign": {"agree": 8, "disagree": 0}, "on_each_pair's_order": {"agree": 27, "disagree": 0, "too_close_to_tell": 1}, "mean_difference": -0.01, "mean_absolute_difference_as_percent_of_the_mean_size": 0.8, "mean_absolute_difference_in_changes_between_members_as_percent_of_their_mean_size": 2.4}, "HSE06 against r²SCAN+rVV10": {"on_each_member's_sign": {"agree": 8, "disagree": 0}, "on_each_pair's_order": {"agree": 27, "disagree": 0, "too_close_to_tell": 1}, "mean_difference": 0.0712, "mean_absolute_difference_as_percent_of_the_mean_size": 6.0, "mean_absolute_difference_in_changes_between_members_as_percent_of_their_mean_size": 6.2}}}, {"quantity": "the energy to take off GaCl(g), in eV", "methods_and_checks": ["r²SCAN+rVV10. Each value is one local removal from the lowest structure that a search found, with ligands from within 5 Å. What stays behind was only relaxed, so a value is an upper bound, and can jump by several eV between members with the atom that was within reach and how well its hole heals. All the methods share those structures, so their agreement doesn't make such a jump a trend in etching. None has been checked against a measurement. RPBE, rev-vdW-DF2 and HSE06 are single points on the r²SCAN+rVV10 structures and lattice, and of those only rev-vdW-DF2 has dispersion. The cell keeps the untreated lattice, so a modified layer can be strained. Energies have no zero-point, thermal or spin–orbit terms, and none is a barrier."], "members": [{"member": "1.5 per nm², or 1/3 for each (1×1) cell of the unreconstructed face", "note": "Bonds cut: 3 As–Ga and 1 As–Cl. It had none of its 1 ligand, and took 1 from other atoms.", "r²SCAN+rVV10": 2.25, "RPBE": 0.83, "rev-vdW-DF2": 1.54, "HSE06": 1.75}, {"member": "3.0 per nm², or 2/3 for each (1×1) cell of the unreconstructed face", "note": "Bonds cut: 2 As–Ga and 1 Ga–Cl. It had 1 of its 1 ligand already.", "r²SCAN+rVV10": 2.74, "RPBE": 1.35, "rev-vdW-DF2": 2.01, "HSE06": 2.22}, {"member": "4.4 per nm², or 1 for each (1×1) cell of the unreconstructed face", "note": "Bonds cut: 2 As–Ga and 1 Ga–Cl. It had 1 of its 1 ligand already.", "r²SCAN+rVV10": 2.78, "RPBE": 1.54, "rev-vdW-DF2": 2.1, "HSE06": 2.35}, {"member": "5.9 per nm², or 4/3 for each (1×1) cell of the unreconstructed face", "note": "Bonds cut: 2 As–Ga and 1 Ga–Cl. It had 1 of its 1 ligand already.", "r²SCAN+rVV10": 2.66, "RPBE": 1.19, "rev-vdW-DF2": 1.93, "HSE06": 2.1}, {"member": "8.9 per nm², or 2 for each (1×1) cell of the unreconstructed face", "note": "Bonds cut: 2 As–Ga and 1 Ga–Cl. It had 1 of its 1 ligand already.", "r²SCAN+rVV10": 2.65, "RPBE": 1.34, "rev-vdW-DF2": 1.96, "HSE06": 2.19}, {"member": "11.8 per nm², or 8/3 for each (1×1) cell of the unreconstructed face", "note": "Bonds cut: 1 As–Ga and 2 Ga–Cl. It had 1 of its 1 ligand already.", "r²SCAN+rVV10": 2.31, "RPBE": 1.18, "rev-vdW-DF2": 1.74, "HSE06": 1.84}, {"member": "13.3 per nm², or 3 for each (1×1) cell of the unreconstructed face", "note": "Bonds cut: 3 Ga–Cl. It had 1 of its 1 ligand already.", "r²SCAN+rVV10": 2.78, "RPBE": 1.81, "rev-vdW-DF2": 2.26, "HSE06": 2.37}, {"member": "17.7 per nm², or 4 for each (1×1) cell of the unreconstructed face", "note": "Bonds cut: 3 Ga–Cl. It had 1 of its 1 ligand already.", "r²SCAN+rVV10": 2.48, "RPBE": 0.63, "rev-vdW-DF2": 1.71, "HSE06": 1.72}], "agreement": {"margin": 0.03, "all methods": {"on_each_member's_sign": {"agree": 8, "disagree": 0}, "on_each_pair's_order": {"agree": 22, "disagree": 2, "too_close_to_tell": 4}}, "RPBE against r²SCAN+rVV10": {"on_each_member's_sign": {"agree": 8, "disagree": 0}, "on_each_pair's_order": {"agree": 22, "disagree": 2, "too_close_to_tell": 4}, "mean_difference": -1.35, "mean_absolute_difference_as_percent_of_the_mean_size": 52.2, "mean_absolute_difference_in_changes_between_members_as_percent_of_their_mean_size": 123.8}, "rev-vdW-DF2 against r²SCAN+rVV10": {"on_each_member's_sign": {"agree": 8, "disagree": 0}, "on_each_pair's_order": {"agree": 25, "disagree": 0, "too_close_to_tell": 3}, "mean_difference": -0.675, "mean_absolute_difference_as_percent_of_the_mean_size": 26.2, "mean_absolute_difference_in_changes_between_members_as_percent_of_their_mean_size": 39.7}, "HSE06 against r²SCAN+rVV10": {"on_each_member's_sign": {"agree": 8, "disagree": 0}, "on_each_pair's_order": {"agree": 23, "disagree": 1, "too_close_to_tell": 4}, "mean_difference": -0.514, "mean_absolute_difference_as_percent_of_the_mean_size": 19.9, "mean_absolute_difference_in_changes_between_members_as_percent_of_their_mean_size": 48.3}}}, {"quantity": "the energy to take off GaCl₃(g), in eV", "methods_and_checks": ["r²SCAN+rVV10. Each value is one local removal from the lowest structure that a search found, with ligands from within 5 Å. What stays behind was only relaxed, so a value is an upper bound, and can jump by several eV between members with the atom that was within reach and how well its hole heals. All the methods share those structures, so their agreement doesn't make such a jump a trend in etching. None has been checked against a measurement. RPBE, rev-vdW-DF2 and HSE06 are single points on the r²SCAN+rVV10 structures and lattice, and of those only rev-vdW-DF2 has dispersion. The cell keeps the untreated lattice, so a modified layer can be strained. Energies have no zero-point, thermal or spin–orbit terms, and none is a barrier."], "members": [{"member": "3.0 per nm², or 2/3 for each (1×1) cell of the unreconstructed face", "note": "Bonds cut: 2 As–Ga and 2 Ga–Cl. It had 2 of its 3 ligands, and took 1 from other atoms.", "r²SCAN+rVV10": 4.52, "RPBE": 2.8, "rev-vdW-DF2": 3.93, "HSE06": 3.84}, {"member": "4.4 per nm², or 1 for each (1×1) cell of the unreconstructed face", "note": "Bonds cut: 3 As–Ga and 2 Ga–Cl. It had 1 of its 3 ligands, and took 2 from other atoms.", "r²SCAN+rVV10": 3.12, "RPBE": 1.7, "rev-vdW-DF2": 2.58, "HSE06": 2.49}, {"member": "5.9 per nm², or 4/3 for each (1×1) cell of the unreconstructed face", "note": "Bonds cut: 2 As–Ga and 3 Ga–Cl. It had 2 of its 3 ligands, but by the net change it left 1 of those behind, and took 2 from other atoms.", "r²SCAN+rVV10": 3.83, "RPBE": 2.54, "rev-vdW-DF2": 3.41, "HSE06": 3.22}, {"member": "8.9 per nm², or 2 for each (1×1) cell of the unreconstructed face", "note": "Bonds cut: 1 Ga–Cl. It had 3 of its 3 ligands already.", "r²SCAN+rVV10": 0.75, "RPBE": -0.06, "rev-vdW-DF2": 0.69, "HSE06": 0.21}, {"member": "11.8 per nm², or 8/3 for each (1×1) cell of the unreconstructed face", "note": "Bonds cut: 1 As–Ga and 1 Ga–Cl. It had 3 of its 3 ligands already.", "r²SCAN+rVV10": 0.99, "RPBE": -0.02, "rev-vdW-DF2": 0.84, "HSE06": 0.42}, {"member": "13.3 per nm², or 3 for each (1×1) cell of the unreconstructed face", "note": "Bonds cut: 3 Ga–Cl. It had 3 of its 3 ligands, but by the net change it left 1 of those behind, and took 1 from other atoms.", "r²SCAN+rVV10": 0.93, "RPBE": -0.17, "rev-vdW-DF2": 0.79, "HSE06": 0.27}, {"member": "17.7 per nm², or 4 for each (1×1) cell of the unreconstructed face", "note": "Bonds cut: 1 Ga–Cl and 1 As–Cl. It had 3 of its 3 ligands already.", "r²SCAN+rVV10": 0.83, "RPBE": -0.55, "rev-vdW-DF2": 0.71, "HSE06": 0.05}], "agreement": {"margin": 0.03, "all methods": {"on_each_member's_sign": {"agree": 3, "disagree": 3, "too_close_to_tell": 1}, "on_each_pair's_order": {"agree": 19, "disagree": 2}}, "RPBE against r²SCAN+rVV10": {"on_each_member's_sign": {"agree": 3, "disagree": 3, "too_close_to_tell": 1}, "on_each_pair's_order": {"agree": 19, "disagree": 2}, "mean_difference": -1.25, "mean_absolute_difference_as_percent_of_the_mean_size": 58.3, "mean_absolute_difference_in_changes_between_members_as_percent_of_their_mean_size": 19.6}, "rev-vdW-DF2 against r²SCAN+rVV10": {"on_each_member's_sign": {"agree": 7, "disagree": 0}, "on_each_pair's_order": {"agree": 20, "disagree": 0, "too_close_to_tell": 1}, "mean_difference": -0.289, "mean_absolute_difference_as_percent_of_the_mean_size": 13.5, "mean_absolute_difference_in_changes_between_members_as_percent_of_their_mean_size": 13.9}, "HSE06 against r²SCAN+rVV10": {"on_each_member's_sign": {"agree": 7, "disagree": 0}, "on_each_pair's_order": {"agree": 20, "disagree": 1}, "mean_difference": -0.639, "mean_absolute_difference_as_percent_of_the_mean_size": 29.9, "mean_absolute_difference_in_changes_between_members_as_percent_of_their_mean_size": 5.1}}}, {"quantity": "the energy to take off AsCl₃(g), in eV", "methods_and_checks": ["r²SCAN+rVV10. Each value is one local removal from the lowest structure that a search found, with ligands from within 5 Å. What stays behind was only relaxed, so a value is an upper bound, and can jump by several eV between members with the atom that was within reach and how well its hole heals. All the methods share those structures, so their agreement doesn't make such a jump a trend in etching. None has been checked against a measurement. RPBE, rev-vdW-DF2 and HSE06 are single points on the r²SCAN+rVV10 structures and lattice, and of those only rev-vdW-DF2 has dispersion. The cell keeps the untreated lattice, so a modified layer can be strained. Energies have no zero-point, thermal or spin–orbit terms, and none is a barrier."], "members": [{"member": "3.0 per nm², or 2/3 for each (1×1) cell of the unreconstructed face", "note": "Bonds cut: 2 As–As, 1 As–Ga and 4 Ga–Cl. It had none of its 3 ligands, and took 3 from other atoms.", "r²SCAN+rVV10": 4.91, "RPBE": 3.06, "rev-vdW-DF2": 4.05, "HSE06": 4.19}, {"member": "4.4 per nm², or 1 for each (1×1) cell of the unreconstructed face", "note": "Bonds cut: 2 As–As, 1 As–Ga and 5 Ga–Cl. It had none of its 3 ligands, and took 3 from other atoms.", "r²SCAN+rVV10": 5.74, "RPBE": 3.39, "rev-vdW-DF2": 4.68, "HSE06": 4.82}, {"member": "5.9 per nm², or 4/3 for each (1×1) cell of the unreconstructed face", "note": "Bonds cut: 2 As–As, 1 As–Ga and 4 Ga–Cl. It had none of its 3 ligands, and took 3 from other atoms.", "r²SCAN+rVV10": 5.55, "RPBE": 3.31, "rev-vdW-DF2": 4.47, "HSE06": 4.63}, {"member": "8.9 per nm², or 2 for each (1×1) cell of the unreconstructed face", "note": "Bonds cut: 2 As–As and 3 Ga–Cl. It had 1 of its 3 ligands, and took 2 from other atoms.", "r²SCAN+rVV10": 2.94, "RPBE": 1.64, "rev-vdW-DF2": 2.54, "HSE06": 2.33}, {"member": "11.8 per nm², or 8/3 for each (1×1) cell of the unreconstructed face", "note": "Bonds cut: 2 As–As and 2 Ga–Cl. It had 1 of its 3 ligands, and took 2 from other atoms. With the rest in its lowest known form it would be 1.73 eV in r²SCAN+rVV10.", "r²SCAN+rVV10": 2.93, "RPBE": 0.63, "rev-vdW-DF2": 2.53, "HSE06": 1.76}, {"member": "13.3 per nm², or 3 for each (1×1) cell of the unreconstructed face", "note": "Bonds cut: 2 As–As and 3 Ga–Cl. It had 1 of its 3 ligands, and took 2 from other atoms.", "r²SCAN+rVV10": 3.08, "RPBE": 1.05, "rev-vdW-DF2": 2.7, "HSE06": 2.0}, {"member": "17.7 per nm², or 4 for each (1×1) cell of the unreconstructed face", "note": "Bonds cut: 1 As–Cl and 1 Ga–Cl. It had 3 of its 3 ligands already.", "r²SCAN+rVV10": 0.73, "RPBE": -0.55, "rev-vdW-DF2": 0.71, "HSE06": -0.08}], "agreement": {"margin": 0.03, "all methods": {"on_each_member's_sign": {"agree": 6, "disagree": 1}, "on_each_pair's_order": {"agree": 19, "disagree": 1, "too_close_to_tell": 1}}, "RPBE against r²SCAN+rVV10": {"on_each_member's_sign": {"agree": 6, "disagree": 1}, "on_each_pair's_order": {"agree": 19, "disagree": 1, "too_close_to_tell": 1}, "mean_difference": -1.91, "mean_absolute_difference_as_percent_of_the_mean_size": 51.6, "mean_absolute_difference_in_changes_between_members_as_percent_of_their_mean_size": 25.2}, "rev-vdW-DF2 against r²SCAN+rVV10": {"on_each_member's_sign": {"agree": 7, "disagree": 0}, "on_each_pair's_order": {"agree": 20, "disagree": 0, "too_close_to_tell": 1}, "mean_difference": -0.6, "mean_absolute_difference_as_percent_of_the_mean_size": 16.2, "mean_absolute_difference_in_changes_between_members_as_percent_of_their_mean_size": 22.5}, "HSE06 against r²SCAN+rVV10": {"on_each_member's_sign": {"agree": 6, "disagree": 1}, "on_each_pair's_order": {"agree": 19, "disagree": 1, "too_close_to_tell": 1}, "mean_difference": -0.89, "mean_absolute_difference_as_percent_of_the_mean_size": 24.1, "mean_absolute_difference_in_changes_between_members_as_percent_of_their_mean_size": 11.3}}}]}